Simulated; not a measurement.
{"formula": "Rb2NaMoF6", "space_group": "Fm-3m", "property": "effective masses", "method": {"name": "r²SCAN+U without spin–orbit coupling or phonons, as the bare bands' conductivity masses, averaged over each edge's carriers at 300 K", "program": "The DFT code and BoltzTraP2 26.3.1"}, "notes": ["The distance to the next band is the least at one k-point, among the states within 0.1 eV of the edge.", "A density-of-states mass is that of one band with both spins which would hold as many carriers.", "The moments are held in their order, which a real crystal may have lost at 300 K. Another order, even of nearly the same energy, can halve or double a heavy mass.", "These masses can depend strongly on the U, and with the same U two codes differed by a quarter in one of our tests. Real carriers in such a crystal may hop as small polarons, which are left out.", "The remaining notes are on the crystal's structure and ground state.", "The gap in r²SCAN+U may be too narrow, but a U on Mo or W can also open a gap in a crystal that is really a metal.", "r²SCAN+U can choose the wrong magnetic order, or give one to a crystal that really has none."], "caution": "Some of these results are doubtful; see the notes after them.", "structure": {"cell": {"a": 8.618}, "sites": [["Rb", "8c", 0.25, 0.25, 0.25], ["Na", "4a", 0, 0, 0], ["Mo", "4b", 0.5, 0.5, 0.5], ["F", "24e", 0.2607, 0, 0]], "relaxed_in": "r²SCAN+U (U = 2.7 eV on Mo)", "starting_structure": "a measured one from the Crystallography Open Database"}, "values": {"electron_mass_mₑ": 0.51, "electron_density_of_states_mass_mₑ": 0.32, "effective_density_of_conduction_states_at_300_K_per_cm3": 4.5e+18, "conduction_bottom_at": "Γ", "distance_to_the_next_conduction_band_of_its_spin_eV": 0.86, "distance_to_the_conduction_bottom_of_the_other_spin_eV": 0.25, "hole_mass_mₑ": 12, "hole_density_of_states_mass_mₑ": 19, "effective_density_of_valence_states_at_300_K_per_cm3": 2.1e+21, "valence_top_at": "W", "distance_to_the_next_valence_band_of_its_spin_eV": 0.0, "distance_to_the_valence_top_of_the_other_spin_eV": "over 3"}, "ground_state": {"method": "r²SCAN+U", "program": "dft", "energy_above_hull_meV_per_atom": 0, "magnetic_order": "ferromagnetic", "kind_of_order_is_decided_in_this_method": false}, "notes_on_the_results": {"notes": ["Holes, whose edge lies at W: 11.7 mₑ in all directions. Their density-of-states mass, that of one band with both spins which would hold as many carriers as all their valleys do, is 19.3 mₑ. At the edge's own wavevector, the next band of its spin lies 0.10 eV lower. Among the states within 0.1 eV of the edge, that vertical distance falls to zero. The other spin's edge lies about 3.12 eV lower.", "HSE06 puts the valence top at X, so the holes' masses may differ from these.", "HSE06 puts the conduction bottom in the other spin, so the electrons' masses may differ from these.", "The remaining notes are on the crystal's structure and ground state.", "The magnetic order is undecided, since the lowest states are too close to rank with confidence.", "The gap depends on the order: in r²SCAN+U and on the same k-points, another state, with opposed spins and no net moment, has a gap that is 0.12 eV wider."], "on_the_method": {"known_error": "We have no test on magnets or on bands as narrow as its holes', whose masses depend strongly on the functional and the U, and whose real carriers often hop as small polarons."}}, "run_times": {"this_property": ["r²SCAN+U single point with band energies, 3 runs (10 atoms, 6×6×6 k-mesh, spin-polarised): from 11 s (bands at 1 k-point) to 17 s (bands at 44 k-points) on 4 vCPUs (AMD EPYC), summing to 43 s.", "r²SCAN+U single point with band energies, 3 runs (10 atoms, 6×6×6 k-mesh, spin-polarised): from 10 s (bands at 108 k-points) to 23 s (bands at 320 k-points) on 16 vCPUs (AMD EPYC), summing to 45 s.", "BoltzTraP2, band interpolation and Boltzmann transport (10 atoms, 8 bands, 132 irreducible k-points): 7 s on 4 vCPUs (Intel Xeon).", "Together these used 15 vCPU-minutes."]}}